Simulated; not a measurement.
{"formula": "MnSnS3", "space_group": "Pnma", "property": "Mössbauer parameters", "of": {"nucleus": "119Sn"}, "method": {"name": "r²SCAN+rVV10", "program": "dft", "known_error": "In our tests its isomer shifts missed 27 measured ones by 0.12 mm/s on average, and its splittings were typically a quarter off, and too large for tin(II)."}, "notes": ["The parameters are for atoms at rest. Velocities are for the γ ray of 23.87 keV. The splitting has the sign of eQVzz, for the excited level's tabulated quadrupole moment Q of −132 mb (Stone, IAEA, INDC(NDS)-0833, 2021).", "The hyperfine field rests on the calculated magnetic order, leaves out its orbital and dipolar parts, and isn't given as a value. At Sb in Pd₂MnSb it was 15% too large (Phys. Rev. C 13, OSTI 7362589).", "The isomer shift is against CaSnO₃ or SnO₂, from the density at the nucleus by a straight line that is fitted to the measured shifts of 27 sites. How well it ranks similar crystals hasn't been tested.", "Spin–orbit coupling is left out, which can move the gradients at and beside Sn. In our tests it moved some heavy elements' by next to nothing, and Bi's in Bi₂Se₃ by over half.", "The gradients are those of the magnetic state, whose order, uneven filling of the orbitals or slight distortion can give a site a gradient or an asymmetry that the structure's symmetry forbids.", "The remaining notes are on the crystal's structure and ground state.", "Without a U, r²SCAN+rVV10 can turn an insulating sulfide or selenide with moments into a metal, as r²SCAN did GaV₄S₈ in our tests, though most such metals had no gap in HSE06 either.", "r²SCAN+rVV10 can give a metal moments that are too large, or that the real one lacks, and can choose the wrong order."], "structure": {"cell": {"a": 8.648, "b": 3.564, "c": 13.055}, "sites": [["Mn", "4c", 0.1574, 0.25, 0.0491], ["Sn", "4c", 0.0209, 0.25, 0.666], ["S", "4c", 0.0077, 0.25, 0.8978], ["S", "4c", 0.184, 0.25, 0.4891], ["S", "4c", 0.274, 0.25, 0.2107]], "relaxed_in": "r²SCAN+rVV10", "starting_structure": "a calculated one from the Open Quantum Materials Database"}, "values": {"sites": {"Sn": {"isomer_shift_mm_per_s": 3.24, "quadrupole_splitting_mm_per_s": 1.09, "Vzz_1e21_V_per_m2": -12.4, "asymmetry": 0.58, "Vzz_axis": "along a", "contact_hyperfine_field_T": null}}}, "ground_state": {"method": "r²SCAN+rVV10", "program": "dft", "energy_above_hull_meV_per_atom": 93, "magnetic_order": "ferromagnetic"}, "notes_on_the_results": {"notes": ["At Sn the calculation gives a contact hyperfine field of −55.8 T, counted as positive along the crystal's net spin moment.", "By Löwdin's projections, Sn's valence shell holds 1.75 s and 1.77 p electrons, of which the p orbital along the axis of Vzz holds 0.68 electrons, and the two across it 0.54 each on average. These counts move charge from anions to cations, so they compare only between sites with like neighbours, and to about 0.03 electron. In our tests an imbalance of under 0.2 electron followed the gradient poorly. In a few test crystals an s electron was worth about +3.6 mm/s of shift, and a p electron −0.4."]}, "run_times": {"this_property": ["r²SCAN+rVV10 single point with electric field gradients, 2 runs (20 atoms, spin-polarised): 61 s (240 k-points) and 80 s (480 k-points) on 16 vCPUs (AMD EPYC).", "r²SCAN+rVV10 single point (20 atoms, 224 k-points, spin-polarised): 1.8 min on 16 vCPUs (AMD EPYC).", "Together these used 66 vCPU-minutes."]}}